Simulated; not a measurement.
{"formula": "NiIrSe6", "space_group": "P-1", "property": "Bader charges", "method": {"name": "r²SCAN, with Bader's analysis of the density", "program": "our DFT code", "known_error": "In our tests on over 100 crystals, our DFT code's and VASP's mean charges of an element differed by 0.01 e in the median, and by about 0.3 e at most, in perchlorates, where our DFT code's match a calculation with all the electrons."}, "notes": ["Sites are numbered by element in the order of the structure's list, and are given only where an element's atoms differ by 0.05 e or more.", "A Bader charge is not an oxidation state: in a salt it's usually smaller, and in an alloy it also counts how the atoms share the space.", "Our own script averages the atoms' charges, and gives any maximum of the density on a bond between two like atoms of a non-metal or metalloid to those atoms.", "The values leave out spin–orbit coupling.", "The remaining notes are on the crystal's structure and ground state.", "r²SCAN can choose the wrong magnetic order, or give one to a crystal that really has none."], "caution": "The crystal's structure or ground state is in some doubt; see the notes after the results.", "values": {"mean_charges_e": {"Ni": 0.4, "Ir": 0.26, "Se": -0.11}, "charges_of_unlike_sites_e": {"Se1": -0.13, "Se2": -0.13, "Se3": -0.07}, "mean_basin_volumes_Å3": {"Ni": 14.8, "Ir": 17.0, "Se": 25.4}}, "structure": {"cell": {"a": 5.804, "b": 5.827, "c": 5.994, "alpha": 100.96, "beta": 111.43, "gamma": 91.23}, "sites": [["Ni", "1a", 0, 0, 0], ["Ir", "1e", 0.5, 0.5, 0], ["Se", "2i", 0.064, 0.3397, 0.8804], ["Se", "2i", 0.3201, 0.8608, 0.8783], ["Se", "2i", 0.4401, 0.3436, 0.5656]], "relaxed_in": "r²SCAN", "starting_structure": "a calculated one from the Alexandria database"}, "ground_state": {"method": "r²SCAN", "program": "our DFT code", "energy_above_hull_meV_per_atom": 65, "magnetic_order": "antiferromagnetic"}, "notes_on_the_results": {"notes": ["The remaining notes are on the crystal's structure and ground state.", "The ground state's band edges weren't searched for again with spin–orbit coupling, so its gap with that may be too wide.", "In r²SCAN, a gap as narrow as this crystal's is often half the real one, or less."]}, "run_times": {"this_property": ["Our DFT code, r²SCAN single point with Bader charges (16 atoms, 288 k-points, spin-polarised): 2.2 min on 16 vCPUs (AMD EPYC)."]}}